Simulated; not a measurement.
{"formula": "K2Na3GaBr6", "space_group": "C2/m", "property": "Bader charges", "method": {"name": "r²SCAN+rVV10, with Bader's analysis of the density", "program": "our DFT code", "known_error": "In our tests on over 100 crystals, our DFT code's and VASP's mean charges of an element differed by 0.01 e in the median, and by about 0.3 e at most, in perchlorates, where our DFT code's match a calculation with all the electrons."}, "notes": ["Sites are numbered by element in the order of the structure's list, and are given only where an element's atoms differ by 0.05 e or more.", "A Bader charge is not an oxidation state: in a salt it's usually smaller, and in an alloy it also counts how the atoms share the space.", "Our own script averages the atoms' charges, and gives any maximum of the density on a bond between two like atoms of a non-metal or metalloid to those atoms.", "The remaining notes are on the crystal's structure and ground state.", "The gap of a halide in r²SCAN+rVV10 is typically 25 to 35% too narrow, by our tests."], "values": {"mean_charges_e": {"K": 0.83, "Na": 0.88, "Ga": 0.66, "Br": -0.82}, "charges_of_unlike_sites_e": {"Br1": -0.85, "Br2": -0.82, "Br3": -0.8}, "mean_basin_volumes_Å3": {"K": 20.9, "Na": 9.8, "Ga": 25.1, "Br": 42.6}}, "structure": {"cell": {"a": 19.117, "b": 4.332, "c": 8.788, "beta": 104.63}, "sites": [["K", "4i", 0.3348, 0, 0.1713], ["Na", "2a", 0, 0, 0], ["Na", "4i", 0.3335, 0, 0.6672], ["Ga", "2c", 0, 0, 0.5], ["Br", "4i", 0.1607, 0, 0.0967], ["Br", "4i", 0.1701, 0, 0.5643], ["Br", "4i", 0.4933, 0, 0.757]], "relaxed_in": "r²SCAN+rVV10", "starting_structure": "a calculated one from the Alexandria database"}, "ground_state": {"method": "r²SCAN+rVV10", "program": "our DFT code", "energy_above_hull_meV_per_atom": 55, "magnetic_order": "none"}, "run_times": {"this_property": ["Our DFT code, r²SCAN+rVV10 single point with Bader charges (12 atoms, 135 k-points): 6 s on 16 vCPUs (AMD EPYC)."]}}